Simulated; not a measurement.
{"formula": "K3Cu2HP4O14", "space_group": "P-1", "property": "infrared spectrum", "method": {"name": "r²SCAN, from the harmonic vibrations at Γ and the Born charges, with those charges from Berry phases, and with the electronic permittivity in HSE06", "program": "dft", "known_error": "In our tests of r²SCAN on 200 measured infrared and Raman lines of 41 crystals, half of the frequencies were within 1.6% and nine in ten within 7%, soft ones worst, but no intensity was compared with a measurement; none of those tests was on a magnet."}, "notes": ["In our tests HSE06's electronic permittivity was 5% below the measured one in MnO, and 7 to 25% below PBEsol+U's in four oxides.", "By symmetry, the optical modes are 33Ag, seen in Raman spectra alone; and 36Au, seen in infrared spectra alone.", "Only a few kinds of bond are examined in naming a mode's motion, so it may also stretch others.", "The lines are at their harmonic, transverse frequencies, and a negative one is imaginary. Stability away from Γ wasn't calculated. Intensities are areas, averaged over directions and for a mole of the formula as it's written. A relative one has the largest as 100, and is null where symmetry forbids the line. Only the main shares of the kinetic energy are given.", "The remaining notes are on the crystal's structure and ground state.", "r²SCAN can choose the wrong magnetic order, or give one to a crystal that really has none."], "caution": "Some of these results are doubtful; see the notes after them.", "values": {"infrared_active_lines": 36, "strongest_line_cm-1": null, "as_calculated_for_the_unstable_structure": {"strongest_line_cm-1": null, "its_intensity_km_per_mol": null, "total_intensity_km_per_mol": 21685, "highest_polar_longitudinal_frequency_cm-1": 1425, "lines": [{"frequency_cm-1": -182, "symmetry": "Au", "relative_intensity": 100, "raman_active": false, "kinetic_energy": "K 38%, H 29%, O 20%"}, {"frequency_cm-1": 45, "symmetry": "Ag", "relative_intensity": null, "raman_active": true, "kinetic_energy": "O 42%, Cu 29%, P 23%"}, {"frequency_cm-1": 66, "symmetry": "Au", "relative_intensity": 5, "raman_active": false, "kinetic_energy": "K 52%, O 39%"}, {"frequency_cm-1": 67, "symmetry": "Ag", "relative_intensity": null, "raman_active": true, "kinetic_energy": "O 46%, Cu 32%, P 17%"}, {"frequency_cm-1": 75, "symmetry": "Au", "relative_intensity": 0, "raman_active": false, "kinetic_energy": "O 46%, K 45%"}, {"frequency_cm-1": 85, "symmetry": "Ag", "relative_intensity": null, "raman_active": true, "kinetic_energy": "O 54%, Cu 26%, P 17%", "motion": "bends HP₄O₁₄ groups"}, {"frequency_cm-1": 97, "symmetry": "Au", "relative_intensity": 2, "raman_active": false, "kinetic_energy": "K 51%, O 39%"}, {"frequency_cm-1": 98, "symmetry": "Ag", "relative_intensity": null, "raman_active": true, "kinetic_energy": "O 63%, P 20%", "motion": "bends HP₄O₁₄ groups"}, {"frequency_cm-1": 112, "symmetry": "Au", "relative_intensity": 0, "raman_active": false, "kinetic_energy": "K 60%, O 33%"}, {"frequency_cm-1": 113, "symmetry": "Au", "relative_intensity": 2, "raman_active": false, "kinetic_energy": "K 53%, O 36%"}, {"frequency_cm-1": 113, "symmetry": "Ag", "relative_intensity": null, "raman_active": true, "kinetic_energy": "K 85%"}, {"frequency_cm-1": 116, "symmetry": "Ag", "relative_intensity": null, "raman_active": true, "kinetic_energy": "O 72%, K 26%"}, {"frequency_cm-1": 132, "symmetry": "Au", "relative_intensity": 1, "raman_active": false, "kinetic_energy": "K 52%, O 30%, Cu 15%"}, {"frequency_cm-1": 136, "symmetry": "Ag", "relative_intensity": null, "raman_active": true, "kinetic_energy": "O 57%, K 26%, P 15%"}, {"frequency_cm-1": 142, "symmetry": "Au", "relative_intensity": 1, "raman_active": false, "kinetic_energy": "O 49%, K 37%"}, {"frequency_cm-1": 147, "symmetry": "Au", "relative_intensity": 2, "raman_active": false, "kinetic_energy": "K 72%, O 21%"}, {"frequency_cm-1": 148, "symmetry": "Ag", "relative_intensity": null, "raman_active": true, "kinetic_energy": "K 75%"}, {"frequency_cm-1": 175, "symmetry": "Au", "relative_intensity": 9, "raman_active": false, "kinetic_energy": "Cu 61%, O 22%"}, {"frequency_cm-1": 176, "symmetry": "Ag", "relative_intensity": null, "raman_active": true, "kinetic_energy": "Cu 32%, O 32%, K 25%"}, {"frequency_cm-1": 180, "symmetry": "Ag", "relative_intensity": null, "raman_active": true, "kinetic_energy": "K 31%, O 30%, Cu 27%"}, {"frequency_cm-1": 193, "symmetry": "Au", "relative_intensity": 5, "raman_active": false, "kinetic_energy": "O 59%, K 26%", "motion": "bends HP₄O₁₄ groups"}, {"frequency_cm-1": 221, "symmetry": "Au", "relative_intensity": 2, "raman_active": false, "kinetic_energy": "O 67%", "motion": "bends HP₄O₁₄ groups"}, {"frequency_cm-1": 223, "symmetry": "Ag", "relative_intensity": null, "raman_active": true, "kinetic_energy": "O 69%, Cu 19%", "motion": "bends HP₄O₁₄ groups"}, {"frequency_cm-1": 240, "symmetry": "Au", "relative_intensity": 14, "raman_active": false, "kinetic_energy": "Cu 37%, O 24%, P 23%"}, {"frequency_cm-1": 248, "symmetry": "Ag", "relative_intensity": null, "raman_active": true, "kinetic_energy": "Cu 41%, O 40%, P 18%"}, {"frequency_cm-1": 255, "symmetry": "Ag", "relative_intensity": null, "raman_active": true, "kinetic_energy": "O 69%, Cu 18%", "motion": "bends HP₄O₁₄ groups"}, {"frequency_cm-1": 256, "symmetry": "Au", "relative_intensity": 13, "raman_active": false, "kinetic_energy": "O 59%, Cu 15%", "motion": "bends HP₄O₁₄ groups"}, {"frequency_cm-1": 283, "symmetry": "Au", "relative_intensity": 11, "raman_active": false, "kinetic_energy": "O 80%", "motion": "bends HP₄O₁₄ groups"}, {"frequency_cm-1": 286, "symmetry": "Ag", "relative_intensity": null, "raman_active": true, "kinetic_energy": "O 77%, Cu 17%", "motion": "bends HP₄O₁₄ groups"}, {"frequency_cm-1": 307, "symmetry": "Au", "relative_intensity": 31, "raman_active": false, "kinetic_energy": "O 62%, Cu 27%", "motion": "bends HP₄O₁₄ groups"}, {"frequency_cm-1": 328, "symmetry": "Ag", "relative_intensity": null, "raman_active": true, "kinetic_energy": "O 79%, P 16%", "motion": "bends HP₄O₁₄ groups"}, {"frequency_cm-1": 331, "symmetry": "Au", "relative_intensity": 17, "raman_active": false, "kinetic_energy": "O 70%", "motion": "bends HP₄O₁₄ groups"}, {"frequency_cm-1": 346, "symmetry": "Ag", "relative_intensity": null, "raman_active": true, "kinetic_energy": "O 80%", "motion": "bends HP₄O₁₄ groups"}, {"frequency_cm-1": 359, "symmetry": "Au", "relative_intensity": 4, "raman_active": false, "kinetic_energy": "O 88%", "motion": "bends HP₄O₁₄ groups"}, {"frequency_cm-1": 363, "symmetry": "Ag", "relative_intensity": null, "raman_active": true, "kinetic_energy": "O 90%", "motion": "bends HP₄O₁₄ groups"}, {"frequency_cm-1": 375, "symmetry": "Au", "relative_intensity": 12, "raman_active": false, "kinetic_energy": "O 85%", "motion": "bends HP₄O₁₄ groups"}, {"frequency_cm-1": 420, "symmetry": "Ag", "relative_intensity": null, "raman_active": true, "kinetic_energy": "O 73%, P 18%", "motion": "bends HP₄O₁₄ groups"}, {"frequency_cm-1": 467, "symmetry": "Ag", "relative_intensity": null, "raman_active": true, "kinetic_energy": "O 82%, P 16%", "motion": "bends HP₄O₁₄ groups"}, {"frequency_cm-1": 471, "symmetry": "Au", "relative_intensity": 5, "raman_active": false, "kinetic_energy": "O 82%", "motion": "bends HP₄O₁₄ groups"}, {"frequency_cm-1": 486, "symmetry": "Ag", "relative_intensity": null, "raman_active": true, "kinetic_energy": "O 80%, P 19%", "motion": "bends HP₄O₁₄ groups"}, {"frequency_cm-1": 489, "symmetry": "Au", "relative_intensity": 3, "raman_active": false, "kinetic_energy": "O 80%, P 18%", "motion": "bends HP₄O₁₄ groups"}, {"frequency_cm-1": 502, "symmetry": "Au", "relative_intensity": 0, "raman_active": false, "kinetic_energy": "O 79%, P 20%", "motion": "bends HP₄O₁₄ groups"}, {"frequency_cm-1": 503, "symmetry": "Ag", "relative_intensity": null, "raman_active": true, "kinetic_energy": "O 79%, P 20%", "motion": "bends HP₄O₁₄ groups"}, {"frequency_cm-1": 535, "symmetry": "Au", "relative_intensity": 24, "raman_active": false, "kinetic_energy": "O 71%, P 23%", "motion": "bends HP₄O₁₄ groups"}, {"frequency_cm-1": 548, "symmetry": "Ag", "relative_intensity": null, "raman_active": true, "kinetic_energy": "O 77%, P 22%", "motion": "bends HP₄O₁₄ groups"}, {"frequency_cm-1": 556, "symmetry": "Au", "relative_intensity": 8, "raman_active": false, "kinetic_energy": "O 72%, P 26%", "motion": "bends HP₄O₁₄ groups"}, {"frequency_cm-1": 591, "symmetry": "Ag", "relative_intensity": null, "raman_active": true, "kinetic_energy": "O 73%, P 21%", "motion": "bends HP₄O₁₄ groups"}, {"frequency_cm-1": 613, "symmetry": "Au", "relative_intensity": 5, "raman_active": false, "kinetic_energy": "O 84%", "motion": "bends HP₄O₁₄ groups"}, {"frequency_cm-1": 615, "symmetry": "Ag", "relative_intensity": null, "raman_active": true, "kinetic_energy": "O 83%", "motion": "bends HP₄O₁₄ groups"}, {"frequency_cm-1": 675, "symmetry": "Ag", "relative_intensity": null, "raman_active": true, "kinetic_energy": "O 85%"}, {"frequency_cm-1": 678, "symmetry": "Au", "relative_intensity": 70, "raman_active": false, "kinetic_energy": "O 72%, H 18%", "motion": "bends HP₄O₁₄ groups"}, {"frequency_cm-1": 765, "symmetry": "Au", "relative_intensity": 8, "raman_active": false, "kinetic_energy": "O 59%, P 41%", "motion": "stretches P–O symmetrically"}, {"frequency_cm-1": 777, "symmetry": "Ag", "relative_intensity": null, "raman_active": true, "kinetic_energy": "O 57%, P 43%", "motion": "stretches P–O"}, {"frequency_cm-1": 897, "symmetry": "Au", "relative_intensity": 23, "raman_active": false, "kinetic_energy": "O 73%, P 22%", "motion": "stretches P–O"}, {"frequency_cm-1": 902, "symmetry": "Ag", "relative_intensity": null, "raman_active": true, "kinetic_energy": "O 77%, P 23%", "motion": "stretches P–O"}, {"frequency_cm-1": 972, "symmetry": "Au", "relative_intensity": 2, "raman_active": false, "kinetic_energy": "O 97%", "motion": "stretches P–O"}, {"frequency_cm-1": 980, "symmetry": "Ag", "relative_intensity": null, "raman_active": true, "kinetic_energy": "O 95%", "motion": "stretches P–O"}, {"frequency_cm-1": 1019, "symmetry": "Ag", "relative_intensity": null, "raman_active": true, "kinetic_energy": "O 57%, P 43%", "motion": "stretches P–O antisymmetrically"}, {"frequency_cm-1": 1020, "symmetry": "Au", "relative_intensity": 49, "raman_active": false, "kinetic_energy": "O 63%, P 37%", "motion": "stretches P–O antisymmetrically"}, {"frequency_cm-1": 1024, "symmetry": "Au", "relative_intensity": 22, "raman_active": false, "kinetic_energy": "O 71%, P 29%", "motion": "stretches P–O"}, {"frequency_cm-1": 1037, "symmetry": "Ag", "relative_intensity": null, "raman_active": true, "kinetic_energy": "O 81%, P 19%", "motion": "stretches P–O"}, {"frequency_cm-1": 1093, "symmetry": "Au", "relative_intensity": 73, "raman_active": false, "kinetic_energy": "O 56%, P 43%", "motion": "stretches P–O antisymmetrically"}, {"frequency_cm-1": 1097, "symmetry": "Ag", "relative_intensity": null, "raman_active": true, "kinetic_energy": "O 57%, P 43%", "motion": "stretches P–O antisymmetrically"}, {"frequency_cm-1": 1143, "symmetry": "Ag", "relative_intensity": null, "raman_active": true, "kinetic_energy": "O 56%, P 44%", "motion": "stretches P–O antisymmetrically"}, {"frequency_cm-1": 1147, "symmetry": "Au", "relative_intensity": 45, "raman_active": false, "kinetic_energy": "O 56%, P 44%", "motion": "stretches P–O antisymmetrically"}, {"frequency_cm-1": 1175, "symmetry": "Ag", "relative_intensity": null, "raman_active": true, "kinetic_energy": "O 59%, P 41%", "motion": "stretches P–O"}, {"frequency_cm-1": 1224, "symmetry": "Au", "relative_intensity": 9, "raman_active": false, "kinetic_energy": "H 39%, O 32%, P 29%", "motion": "stretches P–O"}, {"frequency_cm-1": 1258, "symmetry": "Au", "relative_intensity": 8, "raman_active": false, "kinetic_energy": "H 83%", "motion": "bends HP₄O₁₄ groups"}, {"frequency_cm-1": 1420, "symmetry": "Au", "relative_intensity": 4, "raman_active": false, "kinetic_energy": "H 95%", "motion": "bends HP₄O₁₄ groups"}]}}, "structure": {"cell": {"a": 5.263, "b": 5.542, "c": 12.717, "alpha": 90.64, "beta": 100.43, "gamma": 117.07}, "sites": [["K", "1a", 0, 0, 0], ["K", "2i", 0.204, 0.852, 0.5637], ["Cu", "2i", 0.0249, 0.7676, 0.2798], ["H", "1e", 0.5, 0.5, 0], ["P", "2i", 0.412, 0.466, 0.3411], ["P", "2i", 0.4386, 0.7055, 0.1484], ["O", "2i", 0.2357, 0.1171, 0.8094], ["O", "2i", 0.2539, 0.378, 0.6232], ["O", "2i", 0.255, 0.8389, 0.1696], ["O", "2i", 0.2694, 0.6353, 0.3733], ["O", "2i", 0.2865, 0.1846, 0.3765], ["O", "2i", 0.3438, 0.4339, 0.2106], ["O", "2i", 0.3646, 0.6025, 0.0293]], "relaxed_in": "r²SCAN", "starting_structure": "a calculated one from the Materials Project"}, "ground_state": {"method": "r²SCAN", "program": "dft", "energy_above_hull_meV_per_atom": 0, "magnetic_order": "antiferromagnetic"}, "notes_on_the_results": {"notes": ["The mode at 182i cm⁻¹ would give the strongest line if its frequency were real. No line or strength counts as a value, since the structure is unstable.", "The Born charges, as means over directions and each element's atoms, are 1.23 for K, 1.97 for Cu, 1.10 for H, 3.44 for P and −1.61 for O. A line's dipole needn't follow from the mean Born charges, since their principal values run from 1.37 to 2.81 for Cu, from 0.17 to 2.81 for H, from 2.53 to 4.18 for P and from −2.95 to −0.84 for O.", "An imaginary frequency means that in r²SCAN the crystal would distort along that vibration. Moving the atoms along the vibration at 182i cm⁻¹ would lower the space group to P1.", "A proton lies in a short hydrogen bond, which harmonic vibrations describe poorly.", "The remaining notes are on the crystal's structure and ground state.", "Without a U, the gap in r²SCAN of a compound with moments on an open d shell can be several times too narrow."]}, "run_times": {"this_property": ["r²SCAN finite-difference Γ-point phonons with their ground state (48 atoms, 30 k-points, spin-polarised): 2.1 h on 16 vCPUs (Intel Xeon).", "r²SCAN single point with Berry-phase polarisation, 73 runs (48 atoms, 60 k-points, spin-polarised): 48 s to 4.1 min each on 16 vCPUs, summing to 3.2 h.", "HSE06 single point (48 atoms, 8 k-points, spin-polarised): 51 s on 16 vCPUs (AMD EPYC).", "HSE06 DFPT permittivity and Born charges with their ground state (48 atoms, 8 k-points, further k-points of its own for the field's response, spin-polarised): 25 min on 32 vCPUs (Intel Xeon).", "Together these used 98 vCPU-hours."]}}